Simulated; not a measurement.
{"formula": "Sr2NpZrS6", "space_group": "P2_1/c", "property": "effective masses", "method": {"name": "r²SCAN+rVV10 without spin–orbit coupling or phonons, as the bare bands' conductivity masses, averaged over each edge's carriers at 300 K", "program": "The DFT code and BoltzTraP2 26.3.1", "known_error": "We have no test on magnets or on bands as narrow as its electrons', whose masses depend strongly on the functional, and whose real carriers often hop as small polarons."}, "notes": ["A carrier's mass is the harmonic mean over directions.", "The distance to the next band is the least at one k-point, among the states within 0.1 eV of the edge.", "The moments are held in their order, which a real crystal may have lost at 300 K. Another order, even of nearly the same energy, can halve or double a heavy mass.", "Values are capped at 50 mₑ. A heavier mass is only rough, and the interpolation's noise can make it far too light.", "In reality an actinide's 5f bands are much changed by spin–orbit coupling and by correlation, which are left out, so the figures for any edge that is made of them are only a rough guide.", "The remaining notes are on the crystal's structure and ground state.", "A partly filled 5f shell has several states in r²SCAN, and a calculation can end in one that is up to 0.1 eV per atom above the lowest, with another gap and another ranking of the magnetic orders.", "The ground state's moments on neptunium are the spins alone, without the orbital moments that spin–orbit coupling brings. The real moments on neptunium, and their order, may be quite different, or they may vanish.", "r²SCAN puts the filled 5f levels of neptunium too high and the empty ones too low, so the real gap may be much wider than r²SCAN's.", "With spin–orbit coupling a gap in r²SCAN+rVV10 is usually too narrow, so it needn't be nearer the real one than the gap without.", "r²SCAN+rVV10 can choose the wrong magnetic order, or give one to a crystal that really has none."], "caution": "Some of these results are doubtful; see the notes after them.", "structure": {"cell": {"a": 6.824, "b": 7.29, "c": 12.013, "beta": 124.12}, "sites": [["Sr", "4e", 0.278, 0.0811, 0.7512], ["Np", "2a", 0, 0, 0], ["Zr", "2d", 0.5, 0, 0.5], ["S", "4e", 0.1477, 0.029, 0.2562], ["S", "4e", 0.2498, 0.6894, 0.0551], ["S", "4e", 0.3726, 0.2005, 0.0565]], "relaxed_in": "r²SCAN+rVV10", "starting_structure": "a calculated one from the Alexandria database"}, "values": {"electron_mass_mₑ": 9.5, "electron_masses_by_direction_mₑ": {"along b": 6.1, "at 25° from the normal to the bc plane": 8.5, "at 5° from [10−1]": 30}, "electron_density_of_states_mass_mₑ": 9.8, "effective_density_of_conduction_states_at_300_K_per_cm3": 7.7e+20, "distance_to_the_next_conduction_band_of_its_spin_eV": 0.0, "hole_mass_mₑ": 3.0, "hole_masses_by_direction_mₑ": {"at 21° from the normal to the bc plane": 1.9, "along b": 2.2, "at 2° from [10−1]": "over 50"}, "hole_density_of_states_mass_mₑ": 3.1, "effective_density_of_valence_states_at_300_K_per_cm3": 1.4e+20, "distance_to_the_next_valence_band_of_its_spin_eV": 0.0}, "ground_state": {"method": "r²SCAN+rVV10", "program": "dft", "energy_above_hull_meV_per_atom": 24, "magnetic_order": "antiferromagnetic"}, "notes_on_the_results": {"notes": ["Holes: 1.87 mₑ at 21° from the normal to the bc plane, 2.22 along b and 56 at 2° from [10−1], with a harmonic mean of 3.00. Their density-of-states mass, with all bands and valleys, is 3.11 mₑ. At the edge's own wavevector, the next band of its spin lies 0.16 eV lower. Among the states within 0.1 eV of the edge, that vertical distance falls to zero.", "The gap of these bands, 1.32 eV, is well under HSE06's, 2.48, so their edges may be other states than the real ones, or have other shapes.", "The magnetic cell is twice as large as the crystal's primitive cell. That folds the bands, so the next band can be the same one, brought from another wavevector.", "The remaining notes are on the crystal's structure and ground state.", "The ground state's band edges weren't searched for again with spin–orbit coupling, so its gap with that may be too wide."]}, "run_times": {"this_property": ["r²SCAN+rVV10 single point with band energies, 8 runs (40 atoms, 45 k-points, spin-polarised): from 2.7 min (bands at 20 k-points) to 11 min (bands at 160 k-points) on 16 vCPUs, summing to 49 min.", "BoltzTraP2, band interpolation and Boltzmann transport (40 atoms, 30 bands, 357 irreducible k-points): 6 s on 4 vCPUs (AMD EPYC).", "Together these used 13 vCPU-hours."]}}